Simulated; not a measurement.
{"formula": "TiMn", "space_group": "Pm-3m", "property": "magnetic moments under pressure", "method": {"name": "r²SCAN, from cells of slightly less and more volume with the shape and atoms relaxed, at 0 K", "program": "dft", "known_error": "In our tests of r²SCAN on three strongly magnetic metals, the net moment's fall with pressure was within 12% of the measured one in two of them, but three times too small in YFe₂, and in 29 crystals whose d ln m/d ln V was 1 or more, another meta-GGA found no magnetic order in half, and typically differed by a factor of two in the rest."}, "notes": ["r²SCAN can give V, Cr or Mn moments that are too large, or that the real metal lacks, and may then make it far too soft. In one test, on ten metals in which a third or more of the atoms were of those elements and had at least 1 μB, three bulk moduli were 24 to 43% below the measured ones, and the rest within 18%.", "The remaining notes are on the crystal's structure and ground state.", "r²SCAN can give a metal moments that are too large, or that the real one lacks, and can choose the wrong order."], "caution": "The crystal's structure or ground state is in some doubt; see the notes after the results.", "structure": {"cell": {"a": 3.029}, "sites": [["Ti", "1a", 0, 0, 0], ["Mn", "1b", 0.5, 0.5, 0.5]], "relaxed_in": "r²SCAN", "starting_structure": "a calculated one, made by putting other elements into a structure from the Materials Project or the Crystallography Open Database and relaxing it with the learned potential PET-OMat"}, "values": {"log_moment_slope_with_log_volume": 3.22, "hydrostatic_bulk_modulus_GPa": 81.4}, "ground_state": {"method": "r²SCAN", "program": "dft", "energy_above_hull_meV_per_atom": 0, "magnetic_order": "ferrimagnetic", "kind_of_order_is_decided_in_this_method": false}, "notes_on_the_results": {"notes": ["With 2% less and more volume (steps of 0.02 in ln V), and the shape and atoms relaxed, in the same magnetic order, the pressure changes by +1.66 and −1.59 GPa, which is a bulk modulus of 81.4 GPa.", "The integral of the spin density's size, which is 1.62 μB per atom, changes by −6.29% when squeezed and by +6.59% when stretched, so d ln m/d ln V is 3.22. The net moment changes by −0.049 and +0.047 μB per formula unit.", "The remaining notes are on the crystal's structure and ground state.", "The magnetic order is undecided, since the lowest states are too close to rank with confidence.", "In its magnetic order, a distortion strains the crystal by up to 0.3% and shifts atoms by up to 0.05 Å, which is averaged out in the structure that is given."]}, "run_times": {"this_property": ["r²SCAN relaxation in a fixed cell, 7 runs (4 atoms, 3,872 k-points, spin-polarised): from 12 s (1 step) to 31 s (4 steps) on 16 vCPUs (AMD EPYC), summing to 2.3 min."]}}